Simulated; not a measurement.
{"formula": "LaMo(PO4)2", "space_group": "P-3m1", "property": "orbital make-up of the electronic states", "method": {"name": "r²SCAN+U (U = 2.7 eV on Mo), with Löwdin's projections of the states", "program": "our DFT code", "known_error": "In our tests on eleven compounds of Cr to Ni, VASP's U, which acts on other orbitals than our DFT code's, gave the d states 1 to 9 points more of the valence edge, in one made the lowest empty state another band's, and moved the d states' centre up by up to 0.4 eV and the anion's p down by up to 0.6 in the five where those were compared, while another choice of orbitals often changes a share by 10 to 60% of itself."}, "notes": ["Our DFT code projects the states on free atoms' orbitals, made orthogonal by Löwdin's method, and our own script averages over energy, so counts and shares are approximate.", "A shell's centre is the mean energy of the middle 80% of its filled states, over all its element's atoms, and its marks are the means around their 10% and 90% points. Its count includes its share of the bonds, so a formally empty shell has one too.", "What a shell has below the lowest energy that is counted, as in the 2s bands of N, O and F, is left out, so its count can be short.", "Energies are from the valence-band top, and states are counted down to −12 eV. A shell may have gaps between its marks, so its centre is a mean and needn't be a level. Weight in a distant band can pull a mark far out, and the centre too.", "The U lowers the filled states of the shell that it acts on and raises the empty ones, so these figures depend on its size.", "The shares of the highest filled and the lowest empty state are means over any states that are degenerate with them. Those within 0.3 eV can differ, since a flatter band nearby can outweigh that state.", "The rest of the states lies in shells that aren't named, such as most elements' outer s, or in no orbital, as between the atoms. Most metals' empty p shells aren't projected on, so their neighbours' counts and shares take in part of that weight.", "The d shell of La is wide enough to take in part of the neighbours' states, so its weight in the filled states can be too high.", "The f shell of La is empty in the free atom, so its count is mixed in from other states, and its weight in the filled states depends much on the projection.", "r²SCAN puts the empty f levels of La too low, so their share of the lowest empty states can be too high.", "The remaining notes are on the crystal's structure and ground state.", "A non-collinear magnetic order, of which none was calculated, may be lower.", "The gap in r²SCAN+U may be too narrow, but a U on Mo or W can also open a gap in a crystal that is really a metal.", "r²SCAN+U can choose the wrong magnetic order, or give one to a crystal that really has none."], "structure": {"cell": {"a": 5.149, "c": 7.054}, "sites": [["La", "1a", 0, 0, 0], ["Mo", "1b", 0, 0, 0.5], ["P", "2d", "1/3", "2/3", 0.2252], ["O", "2d", "1/3", "2/3", 0.0093], ["O", "6i", 0.1702, 0.8298, 0.2941]], "relaxed_in": "r²SCAN+U (U = 2.7 eV on Mo)", "starting_structure": "a calculated one from the Alexandria database"}, "values": {"filled_shells": {"La 5d": {"electrons_per_atom": 1.0, "centre_eV": -4.01, "lower_mark_eV": -7.1, "upper_mark_eV": -1.7}, "La 4f": {"electrons_per_atom": 0.2, "centre_eV": -2.9, "lower_mark_eV": -6.1, "upper_mark_eV": -1.2}, "Mo 4d": {"electrons_per_atom": 4.0, "centre_eV": -2.65, "lower_mark_eV": -7.4, "upper_mark_eV": -0.2}, "P 3p": {"electrons_per_atom": 1.0, "centre_eV": -6.15, "lower_mark_eV": -7.4, "upper_mark_eV": -3.4}, "O 2p": {"electrons_per_atom": 5.0, "centre_eV": -3.88, "lower_mark_eV": -7.4, "upper_mark_eV": -1.6}}, "shares_within_0.3_eV_of_the_valence_band_top_percent": {"Mo 4d": 56, "O 2p": 39, "La 5d": 1, "P 3p": 1, "the rest": 2}, "shares_within_0.3_eV_of_the_conduction_band_bottom_percent": {"La 4f": 97, "Mo 4d": 1, "O 2p": 1, "the rest": 1}, "shares_of_the_highest_filled_state_percent": {"Mo 4d": 55, "O 2p": 41, "La 5d": 2, "La 4f": 1, "the rest": 2}, "shares_of_the_lowest_empty_state_percent": {"La 4f": 76, "Mo 4d": 18, "O 2p": 1, "P 3p": 1, "the rest": 4}}, "ground_state": {"method": "r²SCAN+U", "program": "our DFT code", "energy_above_hull_meV_per_atom": 49, "magnetic_order": "antiferromagnetic"}, "run_times": {"this_property": ["Our DFT code, r²SCAN+U single point with density of states (24 atoms, 6×6×6 k-mesh, 13×13×13 k-mesh for the density of states, spin-polarised): 3.1 min on 16 vCPUs (AMD EPYC)."]}}